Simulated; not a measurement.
{"formula": "Hf6CrGa2", "space_group": "P-62m", "property": "orbital make-up of the electronic states", "method": {"name": "r²SCAN, with Löwdin's projections of the states", "program": "our DFT code", "known_error": "In our tests on 61 crystals, our DFT code and VASP agreed within 0.05 eV on a centre and 1 point on a share nine times in ten, but another choice of orbitals often changes a share by 10 to 60% of itself, and typically moves a centre by 0.1 eV, or by 0.3 for an early metal's d and 0.7 for a metal's p."}, "notes": ["Our DFT code projects the states on free atoms' orbitals, made orthogonal by Löwdin's method, and our own script averages over energy, so counts and shares are approximate.", "A shell's centre is the mean energy of the middle 80% of its filled states, over all its element's atoms, and its marks are the means around their 10% and 90% points. Its count includes its share of the bonds, so a formally empty shell has one too.", "Energies are from the Fermi level, and states are counted down to −17 eV. A shell may have gaps between its marks, so its centre is a mean and needn't be a level. Weight in a distant band can pull a mark far out, and the centre too.", "Densities of states are of both spins, and are converged to about 5%, except beside narrow peaks and in dips. Those at the Fermi level are averaged over about 0.1 eV, so beside a steep edge they take in its tail.", "The rest of the states lies in shells that aren't named, such as most elements' outer s, or in no orbital, as between the atoms. Most metals' empty p shells aren't projected on, so their neighbours' counts and shares take in part of that weight.", "These states are calculated without spin–orbit coupling, which would split Hf 5d.", "The remaining notes are on the crystal's structure and ground state.", "r²SCAN puts the magnetic metals Cr, Fe and Co too low in energy beside many of their compounds, so one that has been made can seem unstable, most of all where that element is among its competing phases.", "r²SCAN can give a metal moments that are too large, or that the real one lacks, and can choose the wrong order."], "values": {"filled_shells": {"Hf 5d": {"electrons_per_atom": 3.0, "centre_eV": -1.6, "lower_mark_eV": -4.2, "upper_mark_eV": -0.3}, "Cr 3d": {"electrons_per_atom": 5.1, "centre_eV": -1.97, "lower_mark_eV": -3.0, "upper_mark_eV": -0.7}, "Ga 4s": {"electrons_per_atom": 1.1, "centre_eV": -6.58, "lower_mark_eV": -8.1, "upper_mark_eV": -3.0}, "Ga 4p": {"electrons_per_atom": 2.5, "centre_eV": -2.32, "lower_mark_eV": -5.1, "upper_mark_eV": -0.6}}, "states_at_the_fermi_level_per_eV_per_atom": 0.65, "mean_states_per_eV_per_atom_in_ranges_from_the_fermi_level": {"−1.5 to 0 eV": 1.06, "−0.3 to 0 eV": 0.9, "0 to 0.3 eV": 0.65, "0 to 1.5 eV": 0.71}, "shares_at_the_fermi_level_percent": {"Hf 5d": 73, "Ga 4p": 8, "Cr 3d": 6, "the rest": 12}, "states_at_the_fermi_level_per_eV_per_atom_of_its_element": {"Hf 5d": 0.71, "Cr 3d": 0.35, "Ga 4s": 0.014, "Ga 4p": 0.24}}, "structure": {"cell": {"a": 7.719, "c": 3.433}, "sites": [["Hf", "3f", 0.3931, 0, 0], ["Hf", "3g", 0.739, 0, 0.5], ["Cr", "1a", 0, 0, 0], ["Ga", "2d", "1/3", "2/3", 0.5]], "relaxed_in": "r²SCAN", "starting_structure": "a calculated one from the Alexandria database"}, "ground_state": {"method": "r²SCAN", "program": "our DFT code", "energy_above_hull_meV_per_atom": 70, "magnetic_order": "antiferromagnetic"}, "notes_on_the_results": {"notes": ["Within 1.5 eV of the Fermi level the density of states, per eV and atom and averaged over about 0.1 eV, is highest (1.44) at −0.90 eV. It stays above half of that from −1.68 to −0.08 eV, which reaches beyond those 1.5 eV. Within 1.5 eV of the Fermi level it is lowest (0.61) at +0.50 eV."]}, "run_times": {"this_property": ["Our DFT code, r²SCAN single point with density of states (18 atoms, 6×6×6 k-mesh, 11×11×11 k-mesh for the density of states, spin-polarised): 17 min on 16 vCPUs (Intel Xeon)."]}}